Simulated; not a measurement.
{"formula": "LiWBr6", "space_group": "C2/m", "property": "band gap", "method": {"name": "HSE06, without phonons or spin–orbit coupling", "program": "dft", "known_error": "In our one test on a magnet of a 4d or 5d metal HSE06's gap was about 2 eV wider than the measured one, and in 44 magnetic insulators of 3d metals it missed by 0.7 eV on average."}, "notes": ["Whether the gap is direct is judged in the zone of the magnetic cell, which is twice as large as the crystal's primitive cell and folds its bands.", "Spin–orbit coupling, which is left out, may change this gap.", "An atomic sphere holds only a third to three quarters of a 4d or 5d ion's spin.", "The remaining notes are on the crystal's structure and ground state.", "The magnetic orders were compared without spin–orbit coupling, which is strong on W, and can change which is lowest.", "r²SCAN+U+rVV10 can choose the wrong magnetic order, or give one to a crystal that really has none."], "caution": "The crystal's structure or ground state is in some doubt; see the notes after the results.", "values": {"band_gap_eV": 1.34, "gap_type": "indirect", "least_direct_gap_eV": 1.39, "band_gap_with_spin_orbit_eV": null, "sizes_of_the_largest_moments_within_atomic_spheres_μB": {"W": 0.68}}, "structure": {"cell": {"a": 6.624, "b": 11.197, "c": 6.55, "beta": 111.72}, "sites": [["Li", "2a", 0, 0, 0], ["W", "2d", 0, 0.5, 0.5], ["Br", "4i", 0.2728, 0, 0.7225], ["Br", "8j", 0.2397, 0.3412, 0.7463]], "relaxed_in": "r²SCAN+U+rVV10 (U = 3 eV on W)", "starting_structure": "a calculated one from the Alexandria database"}, "ground_state": {"method": "r²SCAN+U+rVV10", "program": "dft", "energy_above_hull_meV_per_atom": 23, "band_gap_eV": 1.26, "band_gap_with_spin_orbit_eV": 1.19, "magnetic_order": "antiferromagnetic"}, "notes_on_the_results": {"notes": ["HSE06 with spin–orbit coupling isn't set up here for magnets. The change that the coupling makes in r²SCAN+U+rVV10 would leave a gap of 1.27 eV, but what it does to this partly filled shell there needn't hold in HSE06.", "The remaining notes are on the crystal's structure and ground state.", "The gap in r²SCAN+U+rVV10 may be too narrow, but a U on Mo or W can also open a gap in a crystal that is really a metal."]}, "run_times": {"this_property": ["HSE06 single point with band energies (16 atoms, 24 k-points, bands at 6 k-points, spin-polarised): 84 s on 16 vCPUs (Intel Xeon).", "HSE06 single point with band energies (16 atoms, 24 k-points, bands at 6 k-points, spin-polarised): 50 s on 32 vCPUs (Intel Xeon).", "PBEsol+U single point, 2 runs (16 atoms, 9 k-points, spin-polarised): 6 to 10 s each on 4 vCPUs (Intel Xeon).", "PBEsol+U search for the lowest filling of the orbitals (16 atoms, 9 k-points, spin-polarised, light settings): 62 s on 4 vCPUs (Intel Xeon).", "Together these used 54 vCPU-minutes."]}}